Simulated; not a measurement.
{"formula": "C16H11BrN2O3", "space_group": "P-1", "property": "Bader charges", "method": {"name": "r²SCAN+rVV10, with Bader's analysis of the density", "program": "our DFT code", "known_error": "In our tests on over 100 crystals, our DFT code's and VASP's mean charges of an element differed by 0.01 e in the median, and by about 0.3 e at most, in perchlorates, where our DFT code's match a calculation with all the electrons."}, "notes": ["Sites are numbered by element in the order of the structure's list, and are given only where an element's atoms differ by 0.05 e or more.", "A Bader charge is not an oxidation state: in a salt it's usually smaller, and in an alloy it also counts how the atoms share the space.", "Our own script averages the atoms' charges, and gives any maximum of the density on a bond between two like atoms of a non-metal or metalloid to those atoms.", "The remaining notes are on the crystal's structure and ground state.", "In a crystal of molecules, the gap in r²SCAN+rVV10 was typically 35 to 45% narrower than by G₀W₀ in our tests."], "values": {"mean_charges_e": {"C": 0.14, "H": 0.07, "O": -0.71, "N": -0.47, "Br": -0.06}, "charges_of_unlike_sites_e": {"C1": 0.02, "C2": -0.05, "C3": 0.45, "C4": 0.24, "C5": -0.03, "C6": 0.02, "C7": 1.28, "C8": -0.02, "C9": 0.05, "C10": -0.04, "C11": 0.0, "C12": -0.03, "C13": -0.08, "C14": -0.04, "C15": 0.59, "C16": -0.03, "H1": 0.05, "H2": 0.08, "H3": 0.06, "H4": 0.12, "H5": 0.04, "H6": 0.09, "H7": 0.05, "H8": 0.07, "H9": 0.08, "H10": 0.04, "H11": 0.11, "O1": -1.16, "O2": -0.48, "O3": -0.48, "N1": 0.37, "N2": -1.31}, "mean_basin_volumes_Å3": {"C": 9.8, "H": 6.5, "O": 15.4, "N": 11.2, "Br": 35.8}}, "structure": {"cell": {"a": 8.518, "b": 9.781, "c": 9.833, "alpha": 112.76, "beta": 108.04, "gamma": 101.73}, "sites": [["C", "2i", 0.0356, 0.1062, 0.2096], ["C", "2i", 0.0525, 0.2611, 0.5865], ["C", "2i", 0.0561, 0.5162, 0.3425], ["C", "2i", 0.0814, 0.8593, 0.152], ["C", "2i", 0.0942, 0.4247, 0.6766], ["C", "2i", 0.0992, 0.2247, 0.9275], ["C", "2i", 0.1064, 0.2763, 0.2832], ["C", "2i", 0.1482, 0.9794, 0.8681], ["C", "2i", 0.1583, 0.0265, 0.2177], ["C", "2i", 0.185, 0.1978, 0.5991], ["C", "2i", 0.2155, 0.1428, 0.9384], ["C", "2i", 0.2712, 0.5244, 0.78], ["C", "2i", 0.3396, 0.1233, 0.2836], ["C", "2i", 0.3616, 0.2977, 0.7008], ["C", "2i", 0.3907, 0.2857, 0.3508], ["C", "2i", 0.4036, 0.4604, 0.7911], ["H", "2i", 0.0854, 0.816, 0.4952], ["H", "2i", 0.1325, 0.5445, 0.2792], ["H", "2i", 0.1483, 0.5715, 0.4715], ["H", "2i", 0.1477, 0.3526, 0.9738], ["H", "2i", 0.1513, 0.0708, 0.5271], ["H", "2i", 0.236, 0.9138, 0.8732], ["H", "2i", 0.3047, 0.6514, 0.8511], ["H", "2i", 0.3576, 0.2076, 0.9986], ["H", "2i", 0.466, 0.2497, 0.7076], ["H", "2i", 0.4585, 0.4627, 0.1297], ["H", "2i", 0.4706, 0.639, 0.5958], ["O", "2i", 0.0129, 0.6537, 0.7237], ["O", "2i", 0.1637, 0.6401, 0.0749], ["O", "2i", 0.292, 0.8221, 0.3303], ["N", "2i", 0.189, 0.768, 0.187], ["N", "2i", 0.2759, 0.3627, 0.3543], ["Br", "2i", 0.4835, 0.9611, 0.7433]], "relaxed_in": "r²SCAN+rVV10", "starting_structure": "a measured one from the Crystallography Open Database"}, "ground_state": {"method": "r²SCAN+rVV10", "program": "our DFT code", "energy_above_hull_meV_per_atom": 383, "magnetic_order": "none"}, "run_times": {"this_property": ["Our DFT code, r²SCAN+rVV10 single point with Bader charges (66 atoms, 80 k-points): 82 s on 16 vCPUs (Intel Xeon)."]}}